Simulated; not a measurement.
{"material": "amorphous HfTiO₄ on Ge", "family": "amorphous insulators on silicon, germanium and other cubic channels", "design": {"channel": "Ge", "host": "Ti", "guest": "Hf", "share": 0.5, "nitrogen": 0}, "what": "one periodic stack of amorphous HfTiO₄ and Ge(001), with two interfaces", "formula": "Hf21Ti21Ge88O100", "method": "A stack is periodic, with two abrupt interfaces on Ge(001), and has no native oxide, interlayer, hydrogen or fixed charge. The insulator has just enough extra anions to take the electrons of the faces' cut bonds. The insulator was melted and quenched between the faces by the learned potential PET-MAD, with every mass set to 25 u, under restraints that keep the channel whole, its back bonds free of anions, the anions apart and the film unpolarised. Then r²SCAN relaxed it for up to about eight steps at one k-point, with the channel's inner planes held, and lined up the two sides by the potentials at their atoms. The insulator's edges are medians over 6 cells of the glass alone, which PET-MAD quenched and r²SCAN relaxed. They are from PBE0 with 1/ε∞ of exact exchange, in one snapshot of PET-MAD's zero-point and 300 K vibrations. The channel's edges are HSE06's at r²SCAN's lattice, with the valence edge raised as spin–orbit coupling raises r²SCAN's. The code is our DFT code, but for the channel's lattice and spin–orbit shift and the glass's ε∞, which are VASP's.", "check_against_measurements": {"summary": "This method failed its check, against internal photoemission from one group on 12 channels and photoemission from seven groups on silicon. Between channels, a change in the insulator's conduction edge over the channel's valence edge was 0.68 eV off (root mean square), where 0.5 was allowed and predicting no change gives 0.70. A change of insulator was 0.69 eV off for electrons, against 0.64, and 0.87 for holes, against 0.92. Without silica, both were about twice as far off as predicting no change. Against internal photoemission, the conduction edges of insulators other than silica lay 0.5 eV too low on silicon, on average, and 0.5 eV too high on germanium. Barriers for holes were 0.7 eV too high on average, and Al₂O₃'s and HfO₂'s on silicon 0.9 to 2.3 eV too high. Nine of the alloy channels weren't compared, SiGe among them. The channel's gap, which the barrier for electrons subtracts, is unchecked, as are the density, the permittivity and the bonds.", "properties": {}}, "caveats": ["The potential feels no long-range field, and it sets where the ions near the interface end up, and so the interface's dipole. Melting eight pairs again in r²SCAN moved their mean barriers by up to 0.7 eV, and the standard errors leave that out.", "A stack has a gap if r²SCAN gives it over 0.3 eV at its one k-point. The others are averaged in, and the mean is unsound if they are the majority.", "By our own rule, a cell is partly crystallised if its cations' strongest Bragg peak is over half a perfect crystal's. Glassy ones have 0.15 to 0.4 of it, and some lie between.", "The hybrid's gaps of these glasses can miss those of real films by about 2 eV either way. Silica's is 9.9 eV against a measured 8.9 (Afanas'ev and Stesmans, 2000)."], "against_photoemission": "This very pair wasn't compared. In the check's HfO₂ on Ge, the insulator's conduction edge over the channel's valence edge is 0.52 eV above one group's measured value, and the barrier for holes is within 0.1 eV of what follows from that group's gap of the insulator. In the check's Hf₂La₂O₇ on Ge, the insulator's conduction edge over the channel's valence edge is 0.71 eV above one group's measured value, and the barrier for holes is 0.65 eV below what follows from that group's gap of the insulator. This design may miss by another amount.", "this_stack": {"electron_barrier_ev": 1.591, "hole_barrier_ev": 2.918, "r2scan_gap_at_one_k_point_ev": 0.757}, "mean_of_all_stacks": {"electron_barrier_ev": 1.588, "hole_barrier_ev": 2.921, "percent_with_a_gap": 100.0}, "partly_crystallised": false, "strongest_bragg_peak_of_the_cations": 0.221, "mean_atom_of_the_channel_faces": {"bonds_to_insulator_anions": 2.062, "bonds_to_insulator_cations": 0.062, "bonds_along_the_face": 0.0, "share_with_under_four_bonds": 0.0}, "largest_force_left_ev_angstrom": 0.482, "quench_ps": 13.8, "structure_from_learned_potential": {"lattice_angstrom": [[11.361, 0.0, 0.0], [0.0, 11.361, 0.0], [0.0, 0.0, 31.392]], "sites_fractional": [["Ge", 0.023, 0.0285, 0.4567], ["Ge", 0.2415, 0.2257, 0.4519], ["Ge", 0.0519, 0.5446, 0.46], ["Ge", 0.2536, 0.7485, 0.4412], ["Ge", 0.4538, 0.9533, 0.4546], ["Ge", 0.7549, 0.2336, 0.4567], ["Ge", 0.5289, 0.521, 0.4543], ["Ge", 0.7391, 0.7418, 0.4502], ["Ge", 0.1339, 0.3816, 0.4124], ["Ge", 0.3739, 0.1124, 0.4071], ["Ge", 0.1184, 0.8817, 0.407], ["Ge", 0.3884, 0.6213, 0.4044], ["Ge", 0.63, 0.3662, 0.4111], ["Ge", 0.8881, 0.1334, 0.4079], ["Ge", 0.6194, 0.8798, 0.4084], ["Ge", 0.8877, 0.6239, 0.4115], ["Ge", 0.0076, 0.2602, 0.3633], ["Ge", 0.247, 0.9983, 0.361], ["Ge", 0.998, 0.7519, 0.3628], ["Ge", 0.2544, 0.4987, 0.3629], ["Ge", 0.5, 0.2484, 0.3643], ["Ge", 0.754, 0.005, 0.3646], ["Ge", 0.5054, 0.7532, 0.3608], ["Ge", 0.7542, 0.4975, 0.3655], ["Ge", 0.125, 0.125, 0.3167], ["Ge", 0.375, 0.375, 0.3167], ["Ge", 0.125, 0.625, 0.3167], ["Ge", 0.375, 0.875, 0.3167], ["Ge", 0.625, 0.125, 0.3167], ["Ge", 0.875, 0.375, 0.3167], ["Ge", 0.625, 0.625, 0.3167], ["Ge", 0.875, 0.875, 0.3167], ["Ge", 0.0, 0.0, 0.2714], ["Ge", 0.25, 0.25, 0.2714], ["Ge", 0.0, 0.5, 0.2714], ["Ge", 0.25, 0.75, 0.2714], ["Ge", 0.5, 0.0, 0.2714], ["Ge", 0.75, 0.25, 0.2714], ["Ge", 0.5, 0.5, 0.2714], ["Ge", 0.75, 0.75, 0.2714], ["Ge", 0.125, 0.375, 0.2262], ["Ge", 0.375, 0.125, 0.2262], ["Ge", 0.125, 0.875, 0.2262], ["Ge", 0.375, 0.625, 0.2262], ["Ge", 0.625, 0.375, 0.2262], ["Ge", 0.875, 0.125, 0.2262], ["Ge", 0.625, 0.875, 0.2262], ["Ge", 0.875, 0.625, 0.2262], ["Ge", 0.0, 0.25, 0.1809], ["Ge", 0.25, 0.0, 0.1809], ["Ge", 0.0, 0.75, 0.1809], ["Ge", 0.25, 0.5, 0.1809], ["Ge", 0.5, 0.25, 0.1809], ["Ge", 0.75, 0.0, 0.1809], ["Ge", 0.5, 0.75, 0.1809], ["Ge", 0.75, 0.5, 0.1809], ["Ge", 0.125, 0.125, 0.1357], ["Ge", 0.375, 0.375, 0.1357], ["Ge", 0.125, 0.625, 0.1357], ["Ge", 0.375, 0.875, 0.1357], ["Ge", 0.625, 0.125, 0.1357], ["Ge", 0.875, 0.375, 0.1357], ["Ge", 0.625, 0.625, 0.1357], ["Ge", 0.875, 0.875, 0.1357], ["Ge", 0.9998, 0.005, 0.0892], ["Ge", 0.249, 0.2502, 0.0878], ["Ge", 0.0, 0.5022, 0.09], ["Ge", 0.2468, 0.7526, 0.0933], ["Ge", 0.4982, 0.0046, 0.0892], ["Ge", 0.7532, 0.2511, 0.0883], ["Ge", 0.5053, 0.4997, 0.0904], ["Ge", 0.7504, 0.7499, 0.0891], ["Ge", 0.1302, 0.3864, 0.0439], ["Ge", 0.373, 0.1251, 0.0408], ["Ge", 0.1318, 0.8799, 0.0483], ["Ge", 0.3786, 0.6349, 0.0521], ["Ge", 0.6352, 0.3843, 0.0429], ["Ge", 0.8849, 0.1335, 0.0413], ["Ge", 0.6303, 0.8828, 0.0457], ["Ge", 0.8759, 0.6248, 0.0441], ["Ge", 0.9943, 0.2821, 0.997], ["Ge", 0.2738, 0.9653, 0.9979], ["Ge", 0.0101, 0.7534, 0.0053], ["Ge", 0.2787, 0.5055, 0.0035], ["Ge", 0.5053, 0.2598, 0.0011], ["Ge", 0.7401, 0.0203, 0.9989], ["Ge", 0.4871, 0.7666, 0.007], ["Ge", 0.7765, 0.4895, 0.9928], ["O", 0.3617, 0.1506, 0.8242], ["Hf", 0.5111, 0.7037, 0.6245], ["O", 0.4738, 0.7227, 0.8998], ["O", 0.6351, 0.596, 0.659], ["Ti", 0.2363, 0.5118, 0.7235], ["O", 0.0703, 0.2257, 0.7678], ["Ti", 0.8684, 0.8247, 0.9193], ["Ti", 0.3158, 0.9054, 0.6716], ["Hf", 0.723, 0.3306, 0.5605], ["O", 0.4155, 0.6234, 0.8123], ["O", 0.2912, 0.3439, 0.9053], ["O", 0.9116, 0.606, 0.8365], ["O", 0.0183, 0.5193, 0.5139], ["O", 0.0707, 0.4936, 0.9126], ["Hf", 0.8958, 0.531, 0.8934], ["O", 0.9763, 0.5194, 0.6053], ["Hf", 0.6072, 0.0193, 0.6487], ["O", 0.523, 0.4932, 0.8927], ["O", 0.9601, 0.6932, 0.9146], ["Hf", 0.1116, 0.3143, 0.8942], ["O", 0.3787, 0.6006, 0.7164], ["O", 0.326, 0.2718, 0.4949], ["O", 0.7759, 0.9353, 0.8329], ["O", 0.0598, 0.5302, 0.7207], ["Ti", 0.9373, 0.2058, 0.7439], ["O", 0.2666, 0.3907, 0.7544], ["Ti", 0.3795, 0.7025, 0.7601], ["Ti", 0.4111, 0.4111, 0.9283], ["Ti", 0.5707, 0.4462, 0.8316], ["O", 0.7451, 0.0051, 0.9425], ["O", 0.4126, 0.3604, 0.6682], ["Ti", 0.4928, 0.2113, 0.7947], ["Hf", 0.7027, 0.6699, 0.5413], ["O", 0.9888, 0.0939, 0.6961], ["Ti", 0.6352, 0.135, 0.9269], ["Hf", 0.5763, 0.4152, 0.648], ["O", 0.3945, 0.3966, 0.9906], ["O", 0.9123, 0.8475, 0.9756], ["O", 0.7417, 0.4721, 0.8549], ["O", 0.0882, 0.741, 0.5715], ["O", 0.6875, 0.718, 0.8228], ["O", 0.5752, 0.2272, 0.5336], ["O", 0.7847, 0.3284, 0.4992], ["Hf", 0.3412, 0.7494, 0.8581], ["O", 0.266, 0.165, 0.6695], ["O", 0.2829, 0.8305, 0.7216], ["Ti", 0.4441, 0.0133, 0.8498], ["O", 0.1203, 0.6713, 0.9779], ["O", 0.1645, 0.6519, 0.4731], ["O", 0.7244, 0.7567, 0.9105], ["O", 0.5522, 0.7143, 0.5652], ["O", 0.6402, 0.6262, 0.4738], ["Hf", 0.9314, 0.0442, 0.5644], ["Hf", 0.1073, 0.1298, 0.6483], ["O", 0.3859, 0.8637, 0.9806], ["O", 0.8872, 0.3848, 0.9781], ["O", 0.2732, 0.8086, 0.8], ["O", 0.7755, 0.7901, 0.5024], ["O", 0.7274, 0.2266, 0.8978], ["Hf", 0.2792, 0.4777, 0.8146], ["O", 0.1693, 0.9406, 0.6457], ["O", 0.763, 0.5086, 0.5554], ["O", 0.1325, 0.1309, 0.4739], ["Hf", 0.6369, 0.8769, 0.8005], ["O", 0.2305, 0.0418, 0.7601], ["O", 0.883, 0.0568, 0.767], ["O", 0.438, 0.5421, 0.6243], ["O", 0.6404, 0.5033, 0.7851], ["O", 0.7265, 0.8802, 0.7452], ["O", 0.1749, 0.3366, 0.8323], ["Ti", 0.9166, 0.0038, 0.8286], ["O", 0.8319, 0.3229, 0.7768], ["O", 0.3282, 0.3235, 0.5869], ["O", 0.0674, 0.2438, 0.9506], ["O", 0.6283, 0.138, 0.99], ["O", 0.7533, 0.5368, 0.9393], ["O", 0.0235, 0.8402, 0.7419], ["Hf", 0.0178, 0.4369, 0.6645], ["O", 0.7854, 0.6959, 0.5969], ["O", 0.559, 0.196, 0.6506], ["O", 0.7578, 0.0347, 0.6769], ["O", 0.0529, 0.2879, 0.6386], ["Hf", 0.1438, 0.9634, 0.8936], ["O", 0.5989, 0.8283, 0.6626], ["O", 0.627, 0.9855, 0.5888], ["Ti", 0.1574, 0.6303, 0.9206], ["O", 0.1967, 0.4681, 0.6639], ["O", 0.2937, 0.5496, 0.9484], ["O", 0.755, 0.3911, 0.623], ["Hf", 0.6318, 0.0652, 0.5324], ["O", 0.5147, 0.2732, 0.9434], ["Ti", 0.308, 0.4465, 0.6216], ["Ti", 0.8134, 0.5501, 0.617], ["Hf", 0.675, 0.7339, 0.7082], ["Hf", 0.8004, 0.2908, 0.8436], ["O", 0.1904, 0.9962, 0.9525], ["Hf", 0.4345, 0.3371, 0.5376], ["Ti", 0.601, 0.6508, 0.9184], ["O", 0.3493, 0.8435, 0.4704], ["O", 0.6231, 0.2883, 0.8232], ["Ti", 0.0653, 0.8265, 0.6196], ["O", 0.9383, 0.9169, 0.6086], ["O", 0.4754, 0.479, 0.5041], ["O", 0.1879, 0.7815, 0.8976], ["O", 0.5644, 0.3884, 0.5838], ["O", 0.4391, 0.0135, 0.6756], ["O", 0.5252, 0.0588, 0.8957], ["O", 0.4648, 0.2105, 0.7395], ["Hf", 0.9698, 0.683, 0.7146], ["O", 0.8405, 0.7853, 0.6887], ["O", 0.2184, 0.5281, 0.5796], ["Ti", 0.0808, 0.5815, 0.5635], ["O", 0.4954, 0.9918, 0.506], ["O", 0.0725, 0.1079, 0.5861], ["O", 0.8127, 0.6103, 0.7485], ["O", 0.0547, 0.7176, 0.6604], ["O", 0.4858, 0.8613, 0.8343], ["O", 0.3657, 0.7961, 0.636], ["O", 0.9627, 0.9901, 0.5062], ["O", 0.8665, 0.5421, 0.6762], ["Ti", 0.4181, 0.2005, 0.6829], ["Ti", 0.7958, 0.4314, 0.7296], ["O", 0.5573, 0.0578, 0.8041], ["O", 0.1421, 0.1395, 0.8743], ["O", 0.7126, 0.0924, 0.4765], ["O", 0.2205, 0.6033, 0.7726], ["O", 0.4301, 0.3775, 0.8151], ["O", 0.6672, 0.3913, 0.7055], ["O", 0.5377, 0.7605, 0.751], ["O", 0.089, 0.9806, 0.8176], ["O", 0.7916, 0.1565, 0.5647], ["Hf", 0.8713, 0.9548, 0.7133], ["Ti", 0.175, 0.8992, 0.7673], ["O", 0.2498, 0.5878, 0.8673], ["Ti", 0.7714, 0.5965, 0.8088], ["O", 0.3057, 0.9465, 0.8681], ["O", 0.9393, 0.3617, 0.8747], ["O", 0.5653, 0.6632, 0.9748], ["Hf", 0.1826, 0.1541, 0.8104], ["O", 0.9066, 0.1509, 0.8425], ["O", 0.9639, 0.9307, 0.8863], ["O", 0.9108, 0.3322, 0.7039]]}, "structure_after_r2scan": {"lattice_angstrom": [[11.361, 0.0, 0.0], [0.0, 11.361, 0.0], [0.0, 0.0, 31.392]], "sites_fractional": [["Ge", 0.017, 0.0306, 0.4561], ["Ge", 0.2355, 0.2265, 0.4503], ["Ge", 0.0501, 0.5396, 0.4575], ["Ge", 0.2478, 0.7446, 0.4379], ["Ge", 0.4429, 0.9505, 0.4527], ["Ge", 0.7377, 0.2242, 0.4552], ["Ge", 0.5201, 0.5141, 0.4553], ["Ge", 0.7286, 0.7365, 0.4554], ["Ge", 0.1306, 0.3802, 0.4104], ["Ge", 0.3678, 0.1118, 0.4066], ["Ge", 0.1118, 0.8804, 0.4068], ["Ge", 0.3861, 0.6177, 0.4037], ["Ge", 0.6208, 0.3625, 0.4111], ["Ge", 0.8803, 0.1321, 0.4082], ["Ge", 0.6157, 0.8756, 0.4111], ["Ge", 0.8798, 0.6248, 0.4141], ["Ge", 0.0034, 0.2565, 0.3627], ["Ge", 0.2426, 0.996, 0.3604], ["Ge", 0.9931, 0.7484, 0.3627], ["Ge", 0.2528, 0.4968, 0.3614], ["Ge", 0.4955, 0.2454, 0.363], ["Ge", 0.75, 0.0006, 0.3647], ["Ge", 0.5047, 0.751, 0.3608], ["Ge", 0.7501, 0.4949, 0.3659], ["Ge", 0.125, 0.125, 0.3167], ["Ge", 0.375, 0.375, 0.3167], ["Ge", 0.125, 0.625, 0.3167], ["Ge", 0.375, 0.875, 0.3167], ["Ge", 0.625, 0.125, 0.3167], ["Ge", 0.875, 0.375, 0.3167], ["Ge", 0.625, 0.625, 0.3167], ["Ge", 0.875, 0.875, 0.3167], ["Ge", 0.0, 0.0, 0.2714], ["Ge", 0.25, 0.25, 0.2714], ["Ge", 0.0, 0.5, 0.2714], ["Ge", 0.25, 0.75, 0.2714], ["Ge", 0.5, 0.0, 0.2714], ["Ge", 0.75, 0.25, 0.2714], ["Ge", 0.5, 0.5, 0.2714], ["Ge", 0.75, 0.75, 0.2714], ["Ge", 0.125, 0.375, 0.2262], ["Ge", 0.375, 0.125, 0.2262], ["Ge", 0.125, 0.875, 0.2262], ["Ge", 0.375, 0.625, 0.2262], ["Ge", 0.625, 0.375, 0.2262], ["Ge", 0.875, 0.125, 0.2262], ["Ge", 0.625, 0.875, 0.2262], ["Ge", 0.875, 0.625, 0.2262], ["Ge", 0.0, 0.25, 0.1809], ["Ge", 0.25, 0.0, 0.1809], ["Ge", 0.0, 0.75, 0.1809], ["Ge", 0.25, 0.5, 0.1809], ["Ge", 0.5, 0.25, 0.1809], ["Ge", 0.75, 0.0, 0.1809], ["Ge", 0.5, 0.75, 0.1809], ["Ge", 0.75, 0.5, 0.1809], ["Ge", 0.125, 0.125, 0.1357], ["Ge", 0.375, 0.375, 0.1357], ["Ge", 0.125, 0.625, 0.1357], ["Ge", 0.375, 0.875, 0.1357], ["Ge", 0.625, 0.125, 0.1357], ["Ge", 0.875, 0.375, 0.1357], ["Ge", 0.625, 0.625, 0.1357], ["Ge", 0.875, 0.875, 0.1357], ["Ge", 0.9989, 0.0043, 0.0894], ["Ge", 0.2482, 0.2499, 0.088], ["Ge", 0.999, 0.5015, 0.0901], ["Ge", 0.2451, 0.7527, 0.0933], ["Ge", 0.4967, 0.0051, 0.0894], ["Ge", 0.7518, 0.2508, 0.0883], ["Ge", 0.5028, 0.5007, 0.0904], ["Ge", 0.7494, 0.7497, 0.0894], ["Ge", 0.1254, 0.3826, 0.0433], ["Ge", 0.3684, 0.1223, 0.0401], ["Ge", 0.1256, 0.8756, 0.0474], ["Ge", 0.3729, 0.6323, 0.0508], ["Ge", 0.6289, 0.3815, 0.0428], ["Ge", 0.8804, 0.1292, 0.0409], ["Ge", 0.6262, 0.8806, 0.0456], ["Ge", 0.8712, 0.6213, 0.0438], ["Ge", 0.9874, 0.2777, 0.9972], ["Ge", 0.2664, 0.9627, 0.9976], ["Ge", 0.0046, 0.747, 0.0045], ["Ge", 0.271, 0.5024, 0.0028], ["Ge", 0.5019, 0.2547, 0.0014], ["Ge", 0.7323, 0.019, 0.9989], ["Ge", 0.4799, 0.7685, 0.0071], ["Ge", 0.7706, 0.4835, 0.9935], ["O", 0.3495, 0.1458, 0.8251], ["Hf", 0.4667, 0.6688, 0.6319], ["O", 0.4649, 0.7141, 0.8965], ["O", 0.5911, 0.5775, 0.6717], ["Ti", 0.2295, 0.5187, 0.7193], ["O", 0.0658, 0.2164, 0.7659], ["Ti", 0.8623, 0.8072, 0.9167], ["Ti", 0.3016, 0.9104, 0.6702], ["Hf", 0.6983, 0.3173, 0.5584], ["O", 0.3903, 0.6278, 0.8089], ["O", 0.2793, 0.3314, 0.9066], ["O", 0.8934, 0.6009, 0.837], ["O", 0.0351, 0.4971, 0.5118], ["O", 0.0585, 0.4826, 0.9109], ["Hf", 0.8821, 0.518, 0.8924], ["O", 0.9896, 0.475, 0.6014], ["Hf", 0.6146, 0.9799, 0.6457], ["O", 0.514, 0.4865, 0.8944], ["O", 0.9564, 0.6788, 0.9128], ["Hf", 0.1005, 0.306, 0.8936], ["O", 0.3619, 0.6188, 0.7107], ["O", 0.3099, 0.279, 0.4948], ["O", 0.7554, 0.9375, 0.8301], ["O", 0.0523, 0.5094, 0.7184], ["Ti", 0.9352, 0.185, 0.7419], ["O", 0.2724, 0.3992, 0.7503], ["Ti", 0.3532, 0.712, 0.7584], ["Ti", 0.3988, 0.4018, 0.9288], ["Ti", 0.5604, 0.4382, 0.8349], ["O", 0.7325, 0.0004, 0.9425], ["O", 0.4045, 0.3149, 0.6693], ["Ti", 0.4789, 0.21, 0.7948], ["Hf", 0.682, 0.6516, 0.5462], ["O", 0.9875, 0.0705, 0.6956], ["Ti", 0.6252, 0.1279, 0.926], ["Hf", 0.56, 0.4021, 0.6503], ["O", 0.3875, 0.3938, 0.9903], ["O", 0.9049, 0.8345, 0.9724], ["O", 0.7322, 0.458, 0.8527], ["O", 0.1184, 0.6855, 0.5754], ["O", 0.707, 0.7316, 0.7965], ["O", 0.5467, 0.2276, 0.5334], ["O", 0.7667, 0.3151, 0.4987], ["Hf", 0.3287, 0.7454, 0.8568], ["O", 0.2741, 0.0889, 0.6678], ["O", 0.2573, 0.8356, 0.7193], ["Ti", 0.4332, 0.0086, 0.8503], ["O", 0.1121, 0.6628, 0.9766], ["O", 0.1601, 0.6479, 0.47], ["O", 0.7199, 0.7369, 0.9024], ["O", 0.5336, 0.675, 0.5753], ["O", 0.6313, 0.6178, 0.4757], ["Hf", 0.9012, 0.0277, 0.5648], ["Hf", 0.1024, 0.104, 0.6491], ["O", 0.3794, 0.863, 0.9796], ["O", 0.8796, 0.3791, 0.9778], ["O", 0.2549, 0.8094, 0.7991], ["O", 0.7526, 0.7799, 0.5094], ["O", 0.7118, 0.2132, 0.8916], ["Hf", 0.2662, 0.4751, 0.8114], ["O", 0.1476, 0.9246, 0.6387], ["O", 0.7584, 0.4918, 0.5523], ["O", 0.1293, 0.1288, 0.4721], ["Hf", 0.6195, 0.888, 0.7934], ["O", 0.2193, 0.0377, 0.761], ["O", 0.8747, 0.0391, 0.764], ["O", 0.4087, 0.5015, 0.6302], ["O", 0.6038, 0.5264, 0.7924], ["O", 0.6855, 0.9087, 0.7335], ["O", 0.1666, 0.3315, 0.8308], ["Ti", 0.9017, 0.9918, 0.8271], ["O", 0.8291, 0.2993, 0.7708], ["O", 0.3295, 0.26, 0.5921], ["O", 0.0553, 0.2376, 0.9498], ["O", 0.6245, 0.1382, 0.9893], ["O", 0.7439, 0.5287, 0.9396], ["O", 0.0054, 0.8252, 0.7399], ["Hf", 0.0301, 0.4175, 0.6631], ["O", 0.7765, 0.6636, 0.6006], ["O", 0.5642, 0.1555, 0.6531], ["O", 0.7835, 0.9878, 0.6589], ["O", 0.1378, 0.2801, 0.6476], ["Hf", 0.132, 0.9552, 0.8936], ["O", 0.5826, 0.7991, 0.6591], ["O", 0.6109, 0.9653, 0.5848], ["Ti", 0.1431, 0.6218, 0.9187], ["O", 0.1924, 0.4907, 0.6589], ["O", 0.281, 0.5403, 0.947], ["O", 0.7404, 0.3786, 0.6214], ["Hf", 0.6036, 0.0649, 0.5312], ["O", 0.506, 0.2671, 0.9434], ["Ti", 0.2906, 0.3724, 0.6292], ["Ti", 0.8258, 0.5173, 0.6103], ["Hf", 0.6387, 0.7208, 0.7102], ["Hf", 0.7911, 0.2794, 0.8396], ["O", 0.1805, 0.9889, 0.9519], ["Hf", 0.4018, 0.3436, 0.5416], ["Ti", 0.5905, 0.6437, 0.9178], ["O", 0.3429, 0.8368, 0.4679], ["O", 0.6152, 0.2864, 0.817], ["Ti", 0.0641, 0.7959, 0.6138], ["O", 0.9419, 0.8728, 0.5918], ["O", 0.4709, 0.4746, 0.5056], ["O", 0.176, 0.7747, 0.8964], ["O", 0.5473, 0.3826, 0.5861], ["O", 0.4525, 0.9784, 0.6808], ["O", 0.5107, 0.0501, 0.8975], ["O", 0.4572, 0.1901, 0.7396], ["Hf", 0.9568, 0.6615, 0.7145], ["O", 0.8113, 0.7528, 0.7002], ["O", 0.2456, 0.4544, 0.5689], ["Ti", 0.1082, 0.5307, 0.5617], ["O", 0.468, 0.9927, 0.505], ["O", 0.0182, 0.1146, 0.5944], ["O", 0.8209, 0.555, 0.7501], ["O", 0.0245, 0.7079, 0.6592], ["O", 0.4773, 0.8597, 0.8323], ["O", 0.3434, 0.7926, 0.6356], ["O", 0.9524, 0.0024, 0.5064], ["O", 0.8678, 0.5137, 0.6719], ["Ti", 0.4279, 0.1496, 0.6838], ["Ti", 0.8042, 0.4031, 0.7214], ["O", 0.5458, 0.0606, 0.8057], ["O", 0.1277, 0.1312, 0.874], ["O", 0.6849, 0.0859, 0.475], ["O", 0.2005, 0.6051, 0.7684], ["O", 0.4159, 0.3735, 0.8181], ["O", 0.6641, 0.3695, 0.7048], ["O", 0.507, 0.7734, 0.7503], ["O", 0.075, 0.9724, 0.8164], ["O", 0.7621, 0.1439, 0.5633], ["Hf", 0.8567, 0.9308, 0.7121], ["Ti", 0.1549, 0.8975, 0.7663], ["O", 0.2366, 0.5822, 0.8655], ["Ti", 0.761, 0.5873, 0.8047], ["O", 0.2933, 0.9405, 0.8674], ["O", 0.9276, 0.3508, 0.8719], ["O", 0.5607, 0.671, 0.9731], ["Hf", 0.1716, 0.1471, 0.8109], ["O", 0.8991, 0.1407, 0.8389], ["O", 0.9512, 0.9167, 0.8841], ["O", 0.9202, 0.2999, 0.6961]]}, "definitions": "The barrier for holes is the channel's valence edge less the insulator's, and that for electrons is the insulator's conduction edge less the channel's. By our own rule, the glass's valence edge passes over one filled level for every 20 anions, which in oxides usually puts it 0.2 to 0.7 eV under the highest, and with nitrogen can put it further. Its conduction edge passes over up to as many empty levels that are spread over fewer than ten atoms.", "run_times": ["r²SCAN and HSE06 on the channel's crystal in our DFT code (8 atoms): 44 s on 16 vCPUs (Intel Xeon).", "melt, quench and vibrations of the glass with PET-MAD, 6 runs (102 atoms): 2,140 to 2,190 s each on 4 vCPUs (AMD EPYC).", "r²SCAN relaxation of the glass in our DFT code, 6 runs (102 atoms): 198 to 529 s each on 16 vCPUs (AMD EPYC, Intel Xeon).", "levels of the glass in our DFT code, once with HSE06 and twice with dielectric-dependent PBE0, 6 runs (102 atoms): 435 to 1,007 s each on 16 vCPUs (AMD EPYC, Intel Xeon).", "melt and quench of the insulator on the channel with PET-MAD, 10 runs (230 atoms): 632 to 1,403 s each on 16 vCPUs (AMD EPYC, Intel Xeon).", "r²SCAN relaxation of the stack in our DFT code, 10 runs (230 atoms): 281 to 1,574 s each on 16 vCPUs (AMD EPYC, Intel Xeon)."]}